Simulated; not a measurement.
{"formula": "KNaNdTaO5", "space_group": "P4/nmm", "property": "relaxed structure and formation energy", "method": {"name": "r²SCAN", "program": "our DFT code", "known_error": "On compounds of trivalent lanthanides with 4f in the core in our tests, it missed measured volumes by 1.5% and five formation enthalpies by 0.1 eV per atom on average. Its competing phases and elements may have used one too. Put on one zero, their energies agreed within 0.13 meV per atom in nine of ten, but about one magnetic run in fifty ended in another state."}, "notes": ["A learned potential took the relaxation's first steps, and DFT finished it. No distortion of lower symmetry was looked for, except any that an order of spins or orbitals brings, so the crystal may be unstable against one.", "The values with spin–orbit coupling rest on a further run, with no atom moved. All the others leave it out.", "The hull is built from a list of measured and predicted phases of these elements, in the same method. Most of those were relaxed by a learned potential and then loosely by DFT, which in a few left the potential's cell as it was.", "A label such as O1 counts that element's sites, in the structure's order.", "Our list of phases has no other structure of this formula, so none was compared.", "Nd is calculated as trivalent, with its 4f electrons held in the core, so their moment and levels are left out. Its PAW file is pslibrary's, regenerated with an added f projector that was set by agreement with VASP.", "Holding 4f in the core leaves false steps in formation energy from one lanthanide to the next. In our tests against measurement, and relative to La₂O₃, the sesquioxides in plain r²SCAN are bound too weakly by 0.4 eV for each Pr, 0.25 for Nd and 0.1 for Sm, and too strongly by up to 0.1 for Tb to Er and 0.2 for Tm. Gd's and Lu's, with 4f in the valence, are 0.15 and 0.2 too weak on that scale. The steps are smaller in alloys. The energy above the hull mostly cancels these steps. A frozen 4f shell overstates the lanthanides' contraction. In our r²SCAN tests against measured cells, insulators' volumes were typically 2% too large with Pr or Nd and 1 to 2% too small with Dy to Tm, against 0.5% too large with Y, La or Lu.", "The gap in r²SCAN is usually too narrow, but the 4f levels that are left out, above all Pr's and Tb's, can really lie inside a wide gap, and make the real one narrower still.", "Its values with spin–orbit coupling are our DFT code's without it, plus the changes that VASP finds in r²SCAN, since our DFT code can't add it with our PAW files that hold 4f electrons in the core."], "structure": {"origin_choice": 2, "cell": {"a": 5.742, "c": 8.246}, "sites": [["K", "2a", 0.75, 0.25, 0], ["Na", "2c", 0.25, 0.25, 0.2409], ["Nd", "2b", 0.75, 0.25, 0.5], ["Ta", "2c", 0.25, 0.25, 0.7431], ["O", "2c", 0.25, 0.25, 0.9664], ["O", "8j", 0.0201, 0.0201, 0.6726]], "relaxed_in": "r²SCAN", "before_relaxation": {"source": "a calculated one from the Materials Project", "space_group": "P4/nmm", "origin_choice": 2, "cell": {"a": 5.792, "c": 8.338}, "sites": [["K", "2a", 0.75, 0.25, 0], ["Na", "2c", 0.25, 0.25, 0.2407], ["Nd", "2b", 0.75, 0.25, 0.5], ["Ta", "2c", 0.25, 0.25, 0.7427], ["O", "2c", 0.25, 0.25, 0.9656], ["O", "8j", 0.02, 0.02, 0.6715]]}}, "values": {"formation_energy_eV_per_atom": -2.968, "energy_above_hull_meV_per_atom": 0, "band_gap_eV": 3.94, "gap_is_direct": true, "least_direct_gap_eV": 3.94, "density_g_per_cm3": 5.71, "volume_Å3_per_atom": 15.1, "magnetic_order_without_4f_moments": "none", "formation_energy_with_spin_orbit_eV_per_atom": -2.958, "band_gap_with_spin_orbit_eV": 3.93, "least_direct_gap_with_spin_orbit_eV": 3.93, "dimensions_of_bonding": 3, "is_polar": false, "nearest_neighbours_Å": {"Ta–O": 1.84, "Na–O": 2.26, "Nd–O": 2.48, "K–O": 2.88}, "neighbours": {"K": "12 O (4 at 2.88 and 8 at 3.38 Å) [distorted KO₁₂ cuboctahedron]", "Na": "5 O (1 at 2.26 and 4 at 2.31 Å) [NaO₅ square pyramid]", "Nd": "8 O at 2.48 Å [NdO₈ cube]", "Ta": "5 O (1 at 1.84 and 4 at 1.96 Å) [TaO₅ square pyramid]", "O1": "1 Ta at 1.84 Å, 1 Na at 2.26 Å and 4 K at 2.88 Å", "O2": "1 Ta at 1.96 Å, 1 Na at 2.31 Å, 2 Nd at 2.48 Å and 2 K at 3.38 Å"}, "shortest_distances_of_other_pairs_Å": {"K–Na": 3.49, "Nd–Ta": 3.5, "K–Ta": 3.57, "Na–Nd": 3.58}, "lowest_mixture_of_other_formulas": [{"formula": "KNd2TaO6", "space_group": "C2/m", "share_of_atoms": 0.556, "formation_energy_eV_per_atom": -3.305, "structure_is_from": "OQMD"}, {"formula": "Na3TaO4", "space_group": "C2/m", "share_of_atoms": 0.296, "formation_energy_eV_per_atom": -2.521, "structure_is_by_analogy": true}, {"formula": "K3TaO4", "space_group": "P-1", "share_of_atoms": 0.148, "formation_energy_eV_per_atom": -2.459, "structure_is_by_analogy": true}], "energy_above_that_mixture_meV_per_atom": -20}, "notes_on_the_results": {"notes": ["Through its 5 O, Na shares edges with 4 Nd, and corners with 5 Ta. Through its 8 O, Nd shares edges with 4 Na, 4 Nd and 4 Ta. Through its 5 O, Ta shares edges with 4 Nd, and corners with 5 Na. That count leaves out K.", "The formation energy is relative to bcc K, bcc Na, double hcp Nd, bcc Ta and O₂ molecules.", "The relaxed crystal is itself among the listed phases, one from the Materials Project, and the Materials Project or the COD lists a sample in its space group.", "No moments survive from a start with parallel spins.", "The band gap is direct, at Z. The valence bands are as high at Γ, to within 0.01 eV.", "In VASP's r²SCAN, the gap with spin–orbit coupling is 3.96 eV, against 3.96 eV without it."]}, "run_times": {"relaxation_and_ground_state": ["The learned potential PET-OMat, first guess at the structure, which DFT may not use (18 atoms): 8 s on 4 vCPUs (Intel Xeon).", "Our DFT code, r²SCAN single point, 2 runs (18 atoms): 15 s (36 k-points, spin-polarised) and 15 s (150 k-points) on 4 vCPUs (AMD EPYC).", "Our DFT code, r²SCAN relaxation (18 atoms, 36 k-points, 6 steps): 16 s on 4 vCPUs (AMD EPYC).", "Our DFT code, r²SCAN single point with band energies (18 atoms, 36 k-points, bands at 65 k-points): 8 s on 16 vCPUs (Intel Xeon).", "Our DFT code, r²SCAN single point with band energies (18 atoms, 36 k-points, bands at 21 k-points): 12 s on 4 vCPUs (AMD EPYC)."]}}